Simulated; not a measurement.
{"formula": "C18H6F6N2O4", "space_group": "P2_1/c", "property": "point defect", "of": {"defect": "H vacancy", "site": ["H", "4e", 0.2331, 0.7328, 0.0715]}, "method": {"name": "r²SCAN+rVV10 supercell at one k-point, searched from several starting structures in PBEsol, corrected for its size, and set against HSE06's band edges", "program": "VASP 6.6.1, with our DFT code for the band edges and the permittivity, our DFT code for the search for higher spins, and pydefect 0.10.1 for the correction"}, "notes": ["The remaining notes are on the crystal's structure and ground state.", "In a crystal of molecules, the gap in r²SCAN+rVV10 was typically 35 to 45% narrower than by G₀W₀ in our tests."], "caution": "Some of these results are doubtful; see the notes after them.", "values": {"host_band_gap_eV": 3.39, "stable_charges": [0, -1], "further_charges_may_be_stable": true, "transition_levels": [{"charges": "0/-1", "above_valence_band_eV": null, "below_conduction_band_eV": null}], "formation_energy_with_fermi_level_at_valence_band_top_eV": {"0": 1.67, "-1": null}, "formation_energy_with_fermi_level_in_mid_gap_eV": 1.67, "growth_for_these_energies": {"chemical_potentials_from_elements_at_0_K_eV": {"H": -0.89}, "in_equilibrium_with": ["the phases into which the crystal would decompose, in its place", "elemental C", "solid CF₄ from the Materials Project", "solid NH₄(HF)₃F from the Materials Project"]}, "unpaired_electrons": {"0": 1, "-1": null}}, "structure": {"cell": {"a": 10.365, "b": 4.792, "c": 17.428, "beta": 121.24}, "sites": [["C", "4e", 0.0127, 0.2657, 0.424], ["C", "4e", 0.0526, 0.0513, 0.4866], ["C", "4e", 0.069, 0.5803, 0.3338], ["C", "4e", 0.1128, 0.1434, 0.8987], ["C", "4e", 0.1974, 0.5666, 0.0228], ["C", "4e", 0.256, 0.2344, 0.4349], ["C", "4e", 0.2976, 0.0211, 0.498], ["C", "4e", 0.3082, -0.0113, 0.8496], ["C", "4e", 0.3981, 0.5942, 0.3067], ["H", "4e", 0.0963, 0.6328, 0.6074], ["H", "4e", 0.2331, 0.7328, 0.0715], ["H", "4e", 0.4079, 0.5756, 0.0268], ["O", "4e", 0.0476, 0.2072, 0.2032], ["O", "4e", 0.1799, 0.6586, 0.3147], ["N", "4e", 0.3535, 0.1842, 0.9071], ["F", "4e", 0.3348, 0.0179, 0.7242], ["F", "4e", 0.4004, 0.629, 0.7978], ["F", "4e", 0.4601, 0.4977, 0.6452]], "relaxed_in": "r²SCAN+rVV10", "starting_structure": "a measured one from the Crystallography Open Database"}, "ground_state": {"method": "r²SCAN+rVV10", "program": "our DFT code", "energy_above_hull_meV_per_atom": 259, "magnetic_order": "none"}, "notes_on_the_results": {"notes": ["Charges from +3 to −1 were calculated, in a supercell of 144 atoms whose images lie 9.6 Å apart. There, at one mean-value k-point, away from Γ, VASP relaxed ten defect structures with PBEsol, and then, with r²SCAN+rVV10, the best at each charge that the defect held. A relaxation stops, often at its first step in the second functional, once it is predicted to gain under 4 meV more in the first or 8 meV in the second, and that gain is counted. One that runs out of steps may have up to 50 meV left. The size correction (after Kumagai and Oba) uses a static permittivity of 3.0 to 4.2 by axis. Of three sites it is on the one that is lowest at a charge of +1, by 0.07 and 0.23 eV in PBEsol. Its other charges were started only there, and on another site its levels may differ.", "Aligned by the mean electrostatic potential, HSE06's valence-band top lies 0.28 eV below r²SCAN+rVV10's, and its conduction-band bottom 0.36 eV above r²SCAN+rVV10's, whose gap is 2.75 eV with the supercell's settings. Unless it is said below, a deep level stays put while those edges move, so its depth changes by that edge's shift.", "At a charge of 0, with one unpaired electron and 70% of the atoms' spin on one C, its nearest C (at first 1.08 Å away) moves about 0.05 Å outwards. At a charge of −1, its nearest C (at first 1.08 Å away) moves about 0.05 Å inwards.", "By these energies the crystal can't form from F₂, H₂, N₂ and O₂ at 1000 K and 1 bar (−1.09 eV for F, −0.71 eV for H, −1.03 eV for N and −1.10 eV for O), so, of the growths that its competing phases allow, the one that needs the least of those gases is taken, whether or not it is the best. These energies put the crystal 258 meV per atom above its competing phases of other formulas, so it is taken as level with them, which narrows the chemical potentials' range or fixes them.", "Where a closed shell's last filled and first empty orbitals lay close in energy and were at least partly localised, our DFT code relaxed it in r²SCAN+rVV10 both without spin and as a triplet. For the charge of +1, where they lay 0.06 eV apart, the triplet puts a hole into the valence band, and so isn't counted as a state of the defect; its total energy is 0.47 eV lower than the closed shell's. With the true, wider gap the defect might hold such a triplet, so the spin at +1 is unsure in r²SCAN+rVV10. For the charge of −1, where they lay 0.08 eV apart, the triplet lies 0.34 eV higher than the closed shell once the spread carriers have moved with the band edges (0.02 eV lower before). So the spin at −1 is unsure in r²SCAN+rVV10. No state with opposed spins and no net moment was sought.", "For the charge of +1 the higher spin is passed over only for how its spread carriers are counted. With the true, wider gap the defect might hold them otherwise than in r²SCAN+rVV10, and that spin might then be the lower. So the energy at a charge of +1 turns on that, and isn't settled.", "These numbers aren't settled, and are only for information. With the Fermi level at the valence-band top, the formation energy came out at 2.24 eV at a charge of +1.", "No growth is in equilibrium with so unstable a crystal. Its own atoms' chemical potentials are on average 0.26 eV higher than those that are used, and one element's may be many times that, which would shift the formation energies, but not the levels.", "The level (0/−1) lies inside r²SCAN's own conduction band, and would leave the gap if it moved with that edge to HSE06's. The level (0/−1) lies so near the conduction-band bottom that the charge −1 may not be stable. By this method, the last electron at a charge of −1 is bound hardly more deeply, if at all, than one that traps itself in the perfect crystal, which gains perhaps 0.18 eV with its self-interaction avoided. So it may belong or pass to the host, and that charge may not be stable. HSE06 often makes so wide a gap too narrow, by a few tenths of an eV or, in the widest, by over 2 eV, so levels may lie further from one edge or both than is given, and one just inside the true gap may be missed. The edges' error also passes into the formation energies of charged states, and of those with a shallow or localised carrier.", "Separate calculations, on this crystal or similar ones, suggest that, at a charge of −1, the vacancy may have a lower structure than this search found, in which an atom of another element has left its own site for the empty one. So the values that this is estimated to change most aren't given, and others may be off by some tenths of an eV. The other values and notes are for the structures that were found, which may persist behind a barrier that wasn't calculated.", "The remaining notes are on the crystal's structure and ground state.", "Its volume ends 8% smaller than in the measured structure from which it began. The calculation leaves out thermal and zero-point expansion."], "on_the_method": {"known_error": "This sort of defect wasn't checked systematically, but donors' levels deeper than 0.1 eV were 0.4 eV from measured ones on average, and anion vacancies' 0.6 eV; formation energies were 0.5 eV off for Schottky and Frenkel pairs, nearly all in halides, and a like calculation of neutral oxygen vacancies was 0.8 eV off."}}, "run_times": {"this_property": ["Our DFT code, r²SCAN single point, 2 runs (72 atoms): 10 s (16 k-points) and 55 s (48 k-points) on 16 vCPUs.", "Our DFT code, r²SCAN single point with band energies, 4 runs (72 atoms): from 10 s (30 k-points, bands at 4 k-points) to 24 s (16 k-points, bands at 42 k-points) on 16 vCPUs (AMD EPYC), summing to 59 s.", "Our DFT code, HSE06 single point with band energies (72 atoms, 18 k-points, bands at 3 k-points): 6.7 min on 32 vCPUs (Intel Xeon).", "Our DFT code, r²SCAN DFPT Γ-point phonons, permittivity and Born charges with their ground state (72 atoms, 24 k-points, further k-points of its own for the field's response): 10 min on 16 vCPUs (Intel Xeon).", "pydefect, finite-size charge corrections, 11 runs: 2 to 3 s each on 4 vCPUs, summing to 25 s.", "Our DFT code, r²SCAN+rVV10 relaxation of a supercell's atoms, to compare its spins, 4 runs (143 atoms, 1 k-point): from 6.5 min (4 steps) to 22 min (spin-polarised, 7 steps) on 4 vCPUs (Intel Xeon), summing to 57 min.", "Its runs, timed or not, include those on the perfect crystal, and any on an element, but not those behind its hull of competing phases."]}}